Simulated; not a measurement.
{"material": "Nb(110) on NiSi₂(110) (fluorite structure)", "family": "metal films on ceramics with which they would react", "design": {"metal": "Nb(110)", "substrate": "NiSi2(110)"}, "interface": "Nb(110) on NiSi₂(110) (fluorite structure)", "metal_structure": "bcc", "model": "A clean film on a clean face, at 0 K. It is strained to a common cell with at least six of its atoms to a layer, and never to a smaller one or a multiple of that, even where the two lattices match, so it usually meets the face at many different sites. The work of adhesion is the work to part them, or twice the metal's surface energy if that is less. The contact angle follows from it by the Young–Dupré equation.", "method": "r²SCAN+rVV10 with PAW at 450 eV, in the DFT code. The learned potential PET-MAD searched for the face's reconstruction and the film's placing, and DFT relaxed the lowest that it found, with the ceramic's lower half held and the film's outer layers rigid. There is no dipole correction. Each material's crystal and surface energy, and an insulator's band edges, were calculated once beforehand, and aren't among this design's timed runs.", "check_against_measurements": {"summary": "This method failed its check. On 45 pairs that would react, changes in the work of adhesion were 1.3 J/m² from those of liquid drops, mostly read at second hand, where 0.45 was allowed and predicting none gives 0.94. Under half of the large changes had the right sign. The drops' works were divided by 0.78, for temperature. A real drop lies on the products of its reaction, while this film lies on the unreacted crystal. The angle was not scored, and the height and any barrier are unchecked.", "properties": {}}, "work_of_adhesion_J_per_m2": 4.07, "work_to_part_J_per_m2": 4.07, "work_to_part_before_sides_relax_J_per_m2": 4.32, "work_to_part_by_PET_MAD_J_per_m2": 3.39, "given_back_as_sides_relax_J_per_m2": {"film": 0.15, "ceramic": 0.11}, "contact_angle_degrees": 50, "metal_surface_energy_J_per_m2": 2.48, "ceramic_surface_energy_mean_of_both_faces_J_per_m2": 1.48, "first_layer_above_highest_ceramic_atom_angstrom": 2.05, "first_layer_to_nearest_ceramic_atom": {"Nb–Ni": {"least_angstrom": 2.51, "mean_angstrom": 3.14, "film_atoms": 8, "film_atoms_near_the_least": 4, "near_means_within_angstrom": 0.35}, "Nb–Si": {"least_angstrom": 2.62, "mean_angstrom": 2.72, "film_atoms": 8, "film_atoms_near_the_least": 8, "near_means_within_angstrom": 0.35}}, "in_the_top_angstrom_of_a_cell_of_the_bare_face": "2 Si and 1 Ni", "area_angstrom2": 61.3, "film_principal_strains": [-0.001, -0.001], "angle_as_laid_between_film_shortest_in_plane_bond_and_face_shortest_repeat_degrees": 0.0, "k_mesh": [4, 3, 1], "crystals": ["NiSi₂ is indexed in Fm-3m, with a = 5.376 Å, as DFT relaxed it. It started from the Crystallography Open Database's entry 1537763, which PET-MAD relaxed first."], "structure_relaxed_by_PET_MAD": {"cell_angstrom": [[3.802, 5.376, 0.0], [-7.603, 5.376, 0.0], [0.0, 0.0, 28.053]], "elements": ["Ni", "Ni", "Ni", "Si", "Si", "Si", "Si", "Si", "Si", "Ni", "Ni", "Ni", "Si", "Si", "Si", "Si", "Si", "Si", "Ni", "Ni", "Ni", "Si", "Si", "Si", "Si", "Si", "Si", "Ni", "Ni", "Ni", "Si", "Si", "Si", "Si", "Si", "Si", "Ni", "Ni", "Ni", "Si", "Si", "Si", "Si", "Si", "Si", "Nb", "Nb", "Nb", "Nb", "Nb", "Nb", "Nb", "Nb", "Nb", "Nb", "Nb", "Nb", "Nb", "Nb", "Nb", "Nb", "Nb", "Nb", "Nb", "Nb", "Nb", "Nb", "Nb", "Nb", "Nb", "Nb", "Nb", "Nb", "Nb", "Nb", "Nb", "Nb"], "positions_angstrom": [[-1.903, 8.063, 5.594], [1.898, 2.687, 5.594], [-1.903, 2.687, 5.594], [-3.804, 6.635, 5.5], [-0.002, 1.258, 5.5], [-0.002, 6.635, 5.5], [-3.804, 9.492, 5.5], [-0.002, 4.116, 5.5], [-3.804, 4.116, 5.5], [-3.801, 5.376, 7.509], [-7.602, 5.376, 7.509], [0.001, 5.376, 7.509], [-1.9, 9.407, 7.402], [1.901, 4.031, 7.402], [-1.9, 4.031, 7.402], [-1.901, 6.721, 7.402], [-5.702, 6.721, 7.402], [-1.901, 1.345, 7.402], [-1.901, 8.064, 9.35], [1.901, 2.688, 9.35], [-1.901, 2.688, 9.35], [-3.802, 6.72, 9.35], [-0.0, 1.344, 9.35], [-0.0, 6.72, 9.35], [-3.802, 9.408, 9.35], [-0.0, 4.032, 9.35], [-3.802, 4.032, 9.35], [-3.802, 5.417, 11.287], [3.806, 5.336, 11.288], [-0.005, 5.376, 11.208], [-1.88, 9.399, 11.274], [1.892, 4.041, 11.214], [-1.913, 4.034, 11.261], [-1.892, 6.718, 11.223], [-5.721, 6.728, 11.273], [-1.885, 1.333, 11.259], [-1.79, 7.998, 13.045], [-5.808, 8.146, 13.031], [-1.895, 2.68, 13.09], [-3.792, 6.722, 13.386], [-0.001, 1.218, 13.27], [0.013, 6.612, 13.201], [-3.812, 9.372, 13.394], [-0.024, 4.111, 13.192], [-3.762, 4.123, 13.248], [-0.496, 10.685, 15.566], [0.399, 8.007, 15.418], [-4.231, 13.42, 15.424], [-3.35, 10.724, 15.594], [-2.463, 8.009, 15.51], [2.35, 10.683, 15.249], [-6.184, 10.714, 15.25], [-1.378, 13.382, 15.494], [0.475, 12.042, 17.859], [1.442, 9.36, 17.788], [-3.339, 14.783, 17.776], [-2.402, 12.082, 17.902], [-1.426, 9.344, 17.901], [-0.489, 6.645, 17.776], [-5.271, 12.067, 17.795], [-4.305, 9.378, 17.864], [-0.485, 10.718, 20.223], [0.465, 8.03, 20.223], [-4.287, 13.406, 20.223], [-3.336, 10.718, 20.223], [-2.386, 8.03, 20.223], [2.366, 10.718, 20.223], [-6.188, 10.718, 20.223], [-1.436, 13.406, 20.223], [0.465, 12.062, 22.553], [1.415, 9.374, 22.553], [-3.336, 14.75, 22.553], [-2.386, 12.062, 22.553], [-1.436, 9.374, 22.553], [-0.485, 6.686, 22.553], [-5.237, 12.062, 22.553], [-4.287, 9.374, 22.553]]}, "structure_relaxed_by_DFT": {"cell_angstrom": [[3.802, 5.376, 0.0], [-7.603, 5.376, 0.0], [0.0, 0.0, 28.053]], "elements": ["Ni", "Ni", "Ni", "Si", "Si", "Si", "Si", "Si", "Si", "Ni", "Ni", "Ni", "Si", "Si", "Si", "Si", "Si", "Si", "Ni", "Ni", "Ni", "Si", "Si", "Si", "Si", "Si", "Si", "Ni", "Ni", "Ni", "Si", "Si", "Si", "Si", "Si", "Si", "Ni", "Ni", "Ni", "Si", "Si", "Si", "Si", "Si", "Si", "Nb", "Nb", "Nb", "Nb", "Nb", "Nb", "Nb", "Nb", "Nb", "Nb", "Nb", "Nb", "Nb", "Nb", "Nb", "Nb", "Nb", "Nb", "Nb", "Nb", "Nb", "Nb", "Nb", "Nb", "Nb", "Nb", "Nb", "Nb", "Nb", "Nb", "Nb", "Nb"], "positions_angstrom": [[-1.903, 8.063, 5.594], [1.898, 2.687, 5.594], [-1.903, 2.687, 5.594], [-3.804, 6.635, 5.5], [-0.002, 1.258, 5.5], [-0.002, 6.635, 5.5], [-3.804, 9.492, 5.5], [-0.002, 4.116, 5.5], [-3.804, 4.116, 5.5], [-3.801, 5.376, 7.509], [-7.602, 5.376, 7.509], [0.001, 5.376, 7.509], [-1.9, 9.407, 7.402], [1.901, 4.031, 7.402], [-1.9, 4.031, 7.402], [-1.901, 6.721, 7.402], [-5.702, 6.721, 7.402], [-1.901, 1.345, 7.402], [-1.901, 8.064, 9.35], [1.901, 2.688, 9.35], [-1.901, 2.688, 9.35], [-3.802, 6.72, 9.35], [0.0, 1.344, 9.35], [0.0, 6.72, 9.35], [-3.802, 9.408, 9.35], [0.0, 4.032, 9.35], [-3.802, 4.032, 9.35], [-3.795, 5.425, 11.267], [3.801, 5.326, 11.268], [-0.003, 5.377, 11.219], [-1.871, 9.408, 11.257], [1.89, 4.031, 11.219], [-1.914, 4.04, 11.248], [-1.889, 6.73, 11.231], [-5.73, 6.719, 11.255], [-1.884, 1.329, 11.248], [-1.788, 8.038, 13.059], [-5.807, 8.107, 13.037], [-1.894, 2.68, 13.076], [-3.768, 6.735, 13.34], [-0.034, 1.222, 13.213], [0.026, 6.629, 13.181], [-3.834, 9.377, 13.343], [-0.025, 4.106, 13.177], [-3.738, 4.134, 13.197], [-0.525, 10.701, 15.494], [0.4, 8.018, 15.376], [-4.224, 13.44, 15.378], [-3.318, 10.733, 15.522], [-2.454, 7.999, 15.488], [2.325, 10.706, 15.219], [-6.158, 10.736, 15.222], [-1.385, 13.425, 15.469], [0.472, 12.041, 17.782], [1.427, 9.36, 17.721], [-3.348, 14.781, 17.718], [-2.395, 12.079, 17.813], [-1.439, 9.356, 17.813], [-0.486, 6.666, 17.72], [-5.259, 12.085, 17.728], [-4.309, 9.392, 17.784], [-0.49, 10.718, 20.073], [0.461, 8.03, 20.073], [-4.291, 13.406, 20.073], [-3.341, 10.718, 20.073], [-2.391, 8.03, 20.073], [2.361, 10.718, 20.073], [-6.192, 10.718, 20.073], [-1.44, 13.406, 20.073], [0.46, 12.062, 22.403], [1.411, 9.374, 22.403], [-3.341, 14.75, 22.403], [-2.391, 12.062, 22.403], [-1.44, 9.374, 22.403], [-0.49, 6.686, 22.403], [-5.242, 12.062, 22.403], [-4.291, 9.374, 22.403]]}, "notes_on_the_results": {"warnings": ["The ceramic itself would cleave for less than the work of adhesion, at 2.95 J/m².", "By PET-MAD's energies of known phases, these two would react, by 0.52 eV an atom. This is their contact before any new phase has grown."]}, "run_times": ["search of a film's placings with PET-MAD (77 atoms): 67 s on 16 vCPUs (AMD EPYC).", "r²SCAN+rVV10 relaxation of a slab, 5 runs (32 to 77 atoms): 20 to 179 s each on 16 vCPUs (AMD EPYC, Intel Xeon)."]}